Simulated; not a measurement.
{"material": "amorphous Ga₅₀Sn₅₀ oxide", "family": "amorphous oxide semiconductors", "design": {"base": "Sn", "second": "Ga", "second_percent": 50, "third": null, "third_percent": 0, "fourth": null, "fourth_percent": 0}, "nominal_atomic_percent": {"Ga": 18.18, "O": 63.64, "Sn": 18.18}, "method": "One cell of this glass, which learned potentials quenched from the melt and DFT then relaxed. One cell's values scatter about the glass's. Springs kept the hot anions from pairing. So fast a quench leaves more disorder than a real glass has, and the composition may really crystallise or unmix. VASP then calculated the cells in r²SCAN+rVV10 at one k-point, without spin. A cell counts as relaxed if no force is over 0.15 eV/Å. A learned potential proposes how the ions follow a strain or a field, and directions in which it slides are pinned. That can leave one cell's modulus a fifth too high. The moduli are Voigt's averages, an upper bound. Neighbours are counted within 1.32 times the cation's usual distance to its three nearest anions, and their means are over the cations. The mean bond length averages each kind of bond's median. The formation energy is from the elements' crystals and molecules, whose runs had their own cutoff and k-meshes, with no correction. The electrons' responses are plain r²SCAN's. The spectrum is of independent electrons on a finer mesh, with the empty bands raised by HSE06's shift. Tauc's line is fitted where α is 30,000 to 200,000 per cm, and no gap is given where it ends well below the cells' lowest transitions. The index is at 633 nm, from ε∞ in a finite field, with that spectrum's dispersion.", "check_against_measurements": {"summary": "Against measurements on dense films and bulk glasses of oxides and oxynitrides, this method's mean error, and its root-mean-square error in a change, were: density 1% low and 5% (45 cases); Young's modulus 18% low and 21% (29 cases); index 1% high and 3% (34 cases); dielectric constant κ 3% low and 37% (76 cases); Tauc gap 13% low and 23% (31 cases, and 1 with no value). Over amorphous materials of all sorts, they were 1% high and 2% for 50 bond lengths, and 1% high and 13% for 53 coordination numbers. No formation energy or thermal conductivity was compared.", "properties": {"density": {"bar": "met", "least_change_taken_as_resolved": "12%"}, "Young's modulus": {"bar": "missed, with an error in a change of 21% (23% among films), against a bar of 11% and 64% for predicting no change", "least_change_taken_as_resolved": "26%"}, "refractive index": {"bar": "missed, with an error in a change of 4.1% among films, against a bar of 3.5% and 19% for predicting no change", "least_change_taken_as_resolved": "7%"}, "dielectric constant κ": {"bar": "missed, with an error in a change of 37% (45% among films), against a bar of 15% and 90% for predicting no change", "least_change_taken_as_resolved": "57%"}, "mean bond length": {"bar": "missed, with an error in a change of 2.7% among films, against a bar of 2% and 22% for predicting no change", "least_change_taken_as_resolved": "4%"}, "mean coordination number": {"bar": "missed, with an error in a change of 13% (15% among films), against a bar of 10% and 69% for predicting no change", "least_change_taken_as_resolved": "17%"}}}, "atoms_in_the_cell": {"Ga": 18, "O": 63, "Sn": 18}, "density_g_per_cm3": 6.136, "youngs_modulus_gpa": 142.528, "mean_coordination": 5.361, "mean_bond_length_angstrom": 2.001, "formation_energy_ev_per_atom": -1.867, "bulk_modulus_gpa": 126.273, "shear_modulus_gpa": 54.322, "failures": [], "structure_from_the_learned_potential": {"cubic_cell_side_angstrom": 10.609, "positions_angstrom": {"Ga": [[0.921, 1.147, 1.903], [4.104, 5.749, 4.725], [8.876, 6.722, 1.233], [1.324, 4.998, 1.657], [5.776, 6.601, 2.623], [9.079, 1.568, 7.671], [1.748, 2.911, 4.459], [4.048, 9.426, 2.461], [2.489, 2.034, 7.368], [9.18, 3.055, 1.862], [4.123, 3.665, 2.767], [2.95, 7.472, 10.359], [8.353, 2.522, 4.484], [3.171, 10.577, 10.378], [2.072, 8.162, 5.086], [9.017, 7.436, 8.93], [9.537, 8.041, 6.085], [9.973, 4.412, 9.998]], "O": [[6.701, 2.077, 5.273], [10.222, 5.935, 2.155], [0.816, 10.147, 2.847], [7.641, 2.262, 2.671], [2.576, 3.433, 8.701], [1.466, 4.551, 3.55], [0.453, 9.451, 10.454], [0.414, 1.943, 3.596], [7.242, 4.787, 6.16], [4.735, 10.462, 1.029], [3.253, 9.43, 4.099], [5.136, 10.09, 6.216], [1.832, 3.432, 6.236], [10.268, 8.347, 7.872], [2.99, 6.361, 8.728], [5.681, 6.812, 4.516], [4.844, 7.245, 10.295], [7.344, 10.121, 1.222], [8.04, 8.622, 9.913], [4.769, 4.039, 4.567], [1.964, 0.957, 5.556], [4.389, 4.839, 7.065], [2.749, 6.427, 5.72], [1.645, 6.655, 0.764], [9.793, 1.272, 1.28], [9.561, 6.269, 10.184], [2.737, 8.915, 1.226], [2.004, 0.714, 8.558], [0.252, 4.862, 8.383], [10.337, 0.449, 6.81], [4.241, 1.319, 9.496], [4.226, 5.645, 2.778], [5.505, 7.337, 7.344], [8.828, 6.827, 4.727], [0.287, 8.914, 5.256], [1.298, 7.273, 3.589], [8.833, 3.383, 8.733], [9.547, 0.527, 9.198], [9.212, 3.956, 3.622], [7.738, 8.776, 5.93], [8.343, 4.166, 0.62], [5.014, 2.668, 1.507], [5.437, 8.324, 2.193], [7.492, 0.576, 7.397], [2.529, 8.989, 6.703], [8.745, 0.58, 4.553], [6.977, 5.557, 9.0], [9.503, 8.459, 1.661], [4.199, 1.889, 6.528], [5.628, 9.617, 9.056], [9.262, 2.827, 6.204], [6.234, 2.848, 8.129], [8.596, 6.659, 7.306], [7.08, 6.715, 1.341], [0.233, 3.682, 0.844], [0.165, 5.584, 6.047], [2.853, 4.023, 1.351], [4.977, 4.298, 10.092], [3.241, 2.148, 3.607], [2.992, 9.046, 9.302], [6.933, 1.736, 10.419], [2.302, 1.332, 0.709], [5.589, 0.244, 3.693]], "Sn": [[6.068, 0.942, 8.766], [3.495, 2.944, 10.452], [5.606, 3.409, 6.299], [10.402, 5.651, 4.093], [6.969, 3.745, 9.859], [6.231, 8.61, 0.313], [3.873, 0.621, 4.921], [6.246, 1.134, 1.81], [6.992, 0.005, 5.456], [7.02, 6.824, 5.952], [9.195, 10.151, 0.361], [0.894, 8.308, 1.882], [9.225, 4.646, 7.067], [0.553, 10.043, 8.421], [4.246, 8.89, 7.641], [0.163, 0.247, 4.795], [5.021, 5.843, 8.739], [2.067, 5.102, 7.374]]}}, "structure_relaxed_by_dft": {"cubic_cell_side_angstrom": 10.599, "positions_angstrom": {"Ga": [[0.925, 1.167, 1.905], [4.08, 5.739, 4.723], [8.867, 6.708, 1.228], [1.325, 5.0, 1.657], [5.774, 6.586, 2.625], [9.071, 1.569, 7.669], [1.747, 2.912, 4.456], [4.056, 9.432, 2.468], [2.483, 2.033, 7.365], [9.175, 3.053, 1.863], [4.117, 3.662, 2.76], [2.945, 7.475, 10.348], [8.349, 2.518, 4.478], [3.168, 10.565, 10.379], [2.069, 8.154, 5.087], [9.011, 7.425, 8.921], [9.527, 8.029, 6.074], [9.97, 4.398, 9.989]], "O": [[6.694, 2.067, 5.275], [10.215, 5.913, 2.15], [0.829, 10.146, 2.853], [7.632, 2.26, 2.671], [2.567, 3.441, 8.699], [1.483, 4.557, 3.556], [0.455, 9.435, 10.447], [0.396, 1.953, 3.595], [7.229, 4.779, 6.151], [4.739, 10.457, 1.022], [3.253, 9.418, 4.11], [5.128, 10.083, 6.216], [1.835, 3.444, 6.233], [10.269, 8.335, 7.862], [2.986, 6.367, 8.714], [5.665, 6.806, 4.517], [4.841, 7.243, 10.276], [7.336, 10.112, 1.221], [8.031, 8.607, 9.91], [4.756, 4.025, 4.563], [1.96, 0.961, 5.554], [4.388, 4.84, 7.057], [2.725, 6.418, 5.729], [1.639, 6.655, 0.76], [9.778, 1.263, 1.281], [9.581, 6.263, 10.174], [2.742, 8.918, 1.223], [1.982, 0.73, 8.566], [0.253, 4.86, 8.369], [10.328, 0.445, 6.802], [4.234, 1.318, 9.472], [4.206, 5.644, 2.772], [5.499, 7.325, 7.332], [8.809, 6.82, 4.705], [0.286, 8.904, 5.238], [1.308, 7.264, 3.575], [8.826, 3.364, 8.722], [9.526, 0.514, 9.195], [9.208, 3.96, 3.618], [7.725, 8.769, 5.92], [8.336, 4.175, 0.62], [5.019, 2.671, 1.496], [5.424, 8.306, 2.181], [7.487, 0.562, 7.391], [2.526, 8.987, 6.706], [8.737, 0.572, 4.548], [6.984, 5.555, 8.991], [9.493, 8.452, 1.673], [4.2, 1.886, 6.531], [5.628, 9.603, 9.055], [9.267, 2.826, 6.193], [6.24, 2.845, 8.118], [8.582, 6.652, 7.296], [7.068, 6.694, 1.327], [0.244, 3.654, 0.846], [0.151, 5.596, 6.042], [2.851, 4.019, 1.347], [4.975, 4.292, 10.074], [3.236, 2.128, 3.593], [2.988, 9.047, 9.283], [6.935, 1.726, 10.408], [2.306, 1.342, 0.708], [5.579, 0.238, 3.685]], "Sn": [[6.065, 0.94, 8.756], [3.492, 2.942, 10.438], [5.601, 3.408, 6.293], [10.394, 5.648, 4.09], [6.965, 3.741, 9.851], [6.227, 8.603, 0.311], [3.869, 0.622, 4.92], [6.241, 1.134, 1.809], [6.986, 0.002, 5.453], [7.013, 6.817, 5.944], [9.186, 10.139, 0.368], [0.898, 8.31, 1.882], [9.212, 4.642, 7.06], [0.551, 10.033, 8.417], [4.247, 8.879, 7.635], [0.161, 0.248, 4.788], [5.021, 5.837, 8.733], [2.066, 5.103, 7.375]]}}, "run_times": ["melt and quench on the learned potential PET-MAD-S 1.6 (with VASP's single points, to correct its pressure), 6 runs (99 atoms): 3,207 to 5,230 s each on 16 vCPUs (AMD EPYC, Intel Xeon).", "r²SCAN+rVV10 relaxation in VASP, 6 runs (99 atoms): 564 to 1,114 s each on 16 vCPUs (AMD EPYC, Intel Xeon).", "r²SCAN response to a field in VASP, 4 runs (99 atoms): 1,445 to 2,842 s each on 16 vCPUs (AMD EPYC, Intel Xeon).", "r²SCAN+rVV10 force constants in VASP, 4 runs (99 atoms): 1,312 to 8,854 s each on 16 vCPUs (AMD EPYC, Intel Xeon).", "r²SCAN+rVV10 elastic constants in VASP, 6 runs (99 atoms): 2,142 to 3,787 s each on 16 vCPUs (AMD EPYC, Intel Xeon).", "HSE06 levels in VASP, 4 runs (99 atoms): 370 to 386 s each on 16 vCPUs (AMD EPYC).", "r²SCAN optical spectrum in VASP, 4 runs (99 atoms): 1,282 to 2,726 s each on 16 vCPUs (AMD EPYC)."]}